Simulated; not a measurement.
{"formula": "GaVF6", "space_group": "R-3", "property": "band gap", "method": {"name": "HSE06, without phonons or spin–orbit coupling", "program": "dft", "known_error": "In our tests on 44 magnetic insulators of 3d metals, HSE06 missed the measured gap, mostly an edge of absorption, by 0.7 eV on average, and was usually too wide."}, "notes": ["The least direct gap is taken within one spin.", "Excitations within a partly filled d shell can absorb light far below this gap.", "Coordinates of k are in the reciprocal axes of the conventional cell.", "The remaining notes are on the crystal's structure and ground state.", "r²SCAN+U can choose the wrong magnetic order, or give one to a crystal that really has none."], "caution": "The crystal's structure or ground state is in some doubt; see the notes after the results.", "structure": {"cell": {"a": 5.007, "c": 13.29}, "sites": [["Ga", "3a", 0, 0, 0], ["V", "3b", 0, 0, 0.5], ["F", "18f", 0.005, 0.3834, 0.7486]], "relaxed_in": "r²SCAN+U (U = 1 eV on V)", "starting_structure": "a calculated one from the Alexandria database"}, "values": {"band_gap_eV": 3.74, "gap_type": "indirect", "valence_top_at": "zone-boundary point k = (0, 0.5, 1)", "conduction_bottom_at": "zone-boundary point k = (0.5, 0, 0.5)", "least_direct_gap_eV": 3.78, "least_direct_gap_at": "zone-boundary point k = (0, 0.5, 1)", "sizes_of_the_largest_moments_within_atomic_spheres_μB": {"V": 1.56}}, "ground_state": {"method": "r²SCAN+U", "program": "dft", "energy_above_hull_meV_per_atom": 0, "band_gap_eV": 1.88, "magnetic_order": "ferromagnetic", "kind_of_order_is_decided_in_this_method": false}, "notes_on_the_results": {"notes": ["Both edges belong to the majority spin.", "The remaining notes are on the crystal's structure and ground state.", "The magnetic order is undecided, since the lowest states are too close to rank with confidence."]}, "run_times": {"this_property": ["HSE06 single point (8 atoms, 4×4×4 k-mesh, spin-polarised): 8 s on 16 vCPUs (AMD EPYC)."]}}